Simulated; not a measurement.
{"formula": "Sr2CrO4", "space_group": "I4/mmm", "property": "infrared spectrum", "method": {"name": "r²SCAN+U (U = 1 eV on Cr), from the harmonic vibrations at Γ and the Born charges, with those charges from Berry phases, and with the electronic permittivity in HSE06", "program": "dft", "known_error": "In our tests of r²SCAN on 200 measured infrared and Raman lines of 41 crystals, half of the frequencies were within 1.6% and nine in ten within 7%, soft ones worst, but no intensity was compared with a measurement; none of those tests was on a magnet."}, "notes": ["In our tests HSE06's electronic permittivity was 5% below the measured one in MnO, and 7 to 25% below PBEsol+U's in four oxides.", "By symmetry, the optical modes are 2A1g + 2Eg, seen in Raman spectra alone; 3A2u + 4Eu, seen in infrared spectra alone; and B2u, seen in neither.", "The magnetic order has less symmetry than the atoms, and the modes are averaged over its domains, so any splitting that it causes is left out.", "The lines are at their harmonic, transverse frequencies. Stability away from Γ wasn't calculated. Intensities are areas, averaged over directions and for a mole of the formula as it's written. A relative one has the largest as 100, and is null where symmetry forbids the line. Brackets give the direction of the field that is absorbed. Only the main shares of the kinetic energy are given. A line with no motion named may still stretch bonds.", "The remaining notes are on the crystal's structure and ground state.", "A real form can lie above another if it is made at high pressure or temperature. DFT can also misrank two forms, as r²SCAN puts rutile above anatase, and hcp Co above bcc.", "r²SCAN+U can choose the wrong magnetic order, or give one to a crystal that really has none."], "caution": "Some of these results are doubtful; see the notes after them.", "values": {"infrared_active_lines": 7, "strongest_line_cm-1": 230, "its_intensity_km_per_mol": 2367, "total_intensity_km_per_mol": 9608, "highest_polar_longitudinal_frequency_cm-1": 743, "lines": [{"frequency_cm-1": 127, "symmetry": "Eg", "relative_intensity": null, "raman_active": true, "kinetic_energy": "Sr 100%"}, {"frequency_cm-1": 177, "symmetry": "Eu (⊥ c)", "relative_intensity": 53, "raman_active": false, "kinetic_energy": "O 48%, Sr 37%, Cr 15%"}, {"frequency_cm-1": 207, "symmetry": "A1g", "relative_intensity": null, "raman_active": true, "kinetic_energy": "Sr 99%"}, {"frequency_cm-1": 220, "symmetry": "A2u (∥ c)", "relative_intensity": 13, "raman_active": false, "kinetic_energy": "Sr 40%, O 30%, Cr 30%"}, {"frequency_cm-1": 230, "symmetry": "Eu (⊥ c)", "relative_intensity": 100, "raman_active": false, "kinetic_energy": "Cr 49%, O 49%"}, {"frequency_cm-1": 290, "symmetry": "Eg", "relative_intensity": null, "raman_active": true, "kinetic_energy": "O 100%"}, {"frequency_cm-1": 343, "symmetry": "Eu (⊥ c)", "relative_intensity": 88, "raman_active": false, "kinetic_energy": "O 82%, Cr 18%"}, {"frequency_cm-1": 345, "symmetry": "B2u", "relative_intensity": null, "raman_active": false, "kinetic_energy": "O 100%"}, {"frequency_cm-1": 396, "symmetry": "A2u (∥ c)", "relative_intensity": 90, "raman_active": false, "kinetic_energy": "O 55%, Cr 45%", "motion": "stretches Cr–O"}, {"frequency_cm-1": 488, "symmetry": "A2u (∥ c)", "relative_intensity": 1, "raman_active": false, "kinetic_energy": "O 93%"}, {"frequency_cm-1": 530, "symmetry": "Eu (⊥ c)", "relative_intensity": 61, "raman_active": false, "kinetic_energy": "O 100%", "motion": "stretches Cr–O"}, {"frequency_cm-1": 555, "symmetry": "A1g", "relative_intensity": null, "raman_active": true, "kinetic_energy": "O 99%", "motion": "stretches Cr–O"}]}, "structure": {"cell": {"a": 3.838, "c": 12.405}, "sites": [["Sr", "4e", 0, 0, 0.3574], ["Cr", "2a", 0, 0, 0], ["O", "4c", 0, 0.5, 0], ["O", "4e", 0, 0, 0.1553]], "relaxed_in": "r²SCAN+U (U = 1 eV on Cr)", "starting_structure": "a calculated one from the Materials Project"}, "ground_state": {"method": "r²SCAN+U", "program": "dft", "energy_above_hull_meV_per_atom": 8, "magnetic_order": "antiferromagnetic"}, "notes_on_the_results": {"notes": ["The second strongest line, at 396 cm⁻¹, is 90% as strong as the strongest, so a small error could make them change places.", "The Born charges, as means over directions and each element's atoms, are 2.50 for Sr, 6.02 for Cr and −2.75 for O.", "The remaining notes are on the crystal's structure and ground state.", "The crystal lies 8 meV per atom above another structure of this formula, a measured one (COD 1539958) in space group Pna2_1.", "In our tests on oxides of tetravalent or pentavalent Cr, so narrow a gap in r²SCAN with a U was typically a quarter of HSE06's. So it may be several times too narrow, though the only one that we could set against measurement was too wide."]}, "run_times": {"this_property": ["r²SCAN+U finite-difference Γ-point phonons with their ground state (14 atoms, 200 k-points, spin-polarised): 13 min on 16 vCPUs (AMD EPYC).", "r²SCAN+U single point with Berry-phase polarisation, 11 runs (14 atoms, 7×7×7 k-mesh, spin-polarised): 37 s to 6.0 min each on 16 vCPUs (AMD EPYC), summing to 22 min.", "HSE06 single point (14 atoms, 48 k-points, spin-polarised): 2.7 min on 16 vCPUs (AMD EPYC).", "HSE06 DFPT permittivity and Born charges with their ground state (14 atoms, 48 k-points, spin-polarised): 13 min on 32 vCPUs (AMD EPYC).", "Together these used 17 vCPU-hours."]}}